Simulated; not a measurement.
{"formula": "SrLaAgSe3", "space_group": "Cmcm", "property": "Bader charges", "method": {"name": "r²SCAN+rVV10, with Bader's analysis of the density", "program": "our DFT code", "known_error": "In our tests on over 100 crystals, our DFT code's and VASP's mean charges of an element differed by 0.01 e in the median, and by about 0.3 e at most, in perchlorates, where our DFT code's match a calculation with all the electrons."}, "notes": ["A Bader charge is not an oxidation state: in a salt it's usually smaller, and in an alloy it also counts how the atoms share the space.", "Our own script averages the atoms' charges, and gives any maximum of the density on a bond between two like atoms of a non-metal or metalloid to those atoms.", "The remaining notes are on the crystal's structure and ground state.", "r²SCAN+rVV10 puts Cu's and Ag's filled d levels too high, so such a compound's gap is typically 0.6 to 1.1 eV too narrow, and can close."], "structure": {"cell": {"a": 4.274, "b": 13.797, "c": 11.077}, "sites": [["Ag", "4c", 0, 0.4755, 0.25], ["Sr", "4c", 0, 0.7544, 0.25], ["La", "4a", 0, 0, 0], ["Se", "4c", 0, 0.0913, 0.25], ["Se", "8f", 0, 0.355, 0.067]], "relaxed_in": "r²SCAN+rVV10", "starting_structure": "a calculated one from the Alexandria database"}, "values": {"mean_charges_e": {"Ag": 0.1, "Sr": 1.54, "La": 1.82, "Se": -1.15}, "mean_basin_volumes_Å3": {"Ag": 20.9, "Sr": 20.1, "La": 21.4, "Se": 33.6}}, "ground_state": {"method": "r²SCAN+rVV10", "program": "our DFT code", "energy_above_hull_meV_per_atom": 19, "magnetic_order": "none"}, "run_times": {"this_property": ["Our DFT code, r²SCAN+rVV10 single point with Bader charges (12 atoms, 144 k-points): 40 s on 4 vCPUs (AMD EPYC)."]}}